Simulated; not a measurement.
{"series": "Guests making the same hops into vacancies of amorphous Ta₃₉Al₁₄N₄₇, in which only the guest changes", "guest": "Ag", "host": "amorphous Ta₃₉Al₁₄N₄₇", "what": "One Ag atom on a site of Ta, hopping into a vacancy of that site's element beside it. A real glass needn't diffuse by vacancies, which can close up, above all when it's warm.", "method": "Plane-wave PAW DFT in our DFT code, in neutral cells at the host's own lattice, with a Gaussian smearing of 0.1 eV and no vibrational terms. r²SCAN relaxed the atoms to about 0.025 eV/Å, and ran climbing-image elastic bands to 0.06, at the one k-point (¼, ¼, ¼) and without the program's default test that a top has only one unstable direction. Its energies are single points with a search for lower electronic states, on a shifted 2×2×2 mesh, with a smooth cutoff centred on 510 eV, and are extrapolated to no smearing. PBEsol and RPBE have the same structures, scaled to the host's volume in that functional, with no relaxation or search of their own, so a very low barrier can come out negative. They start from r²SCAN's state, or for a foreign guest from V to Ni afresh, with a moment on it.", "search": "The learned potential PET-MAD-S 1.6 tried 24 random vacancies, each with up to three of its nearest like atoms. 22 stayed open at both ends of a hop with a barrier, and each took its easiest such hop. r²SCAN ran 12 of them for the host's own atom, and these are among those that it confirmed. So they aren't a fair sample of all its sites, and probably favour that atom over a guest. A guest starts from that atom's band. The potential also relaxed three bowed paths for it, and r²SCAN ran the lowest that went another way, if that was about as low. Other neighbours' hops, and the vacancy's way back round the guest, weren't tried.", "definitions": "The substitution energy is that of exchanging a host atom for the guest, with both elements as reservoirs. It and the binding count from any lower state to which the host relaxed once its atom was put back (host_settled_by_eV). A vacancy's formation energy is against its own element too. The binding is positive where the guest makes the vacancy cheaper to form. The barrier is the path's top over its start. The activation over the host's own atom is the guest's barrier, less that atom's on the same hop and less the binding. An element's reference is its crystal, relaxed in each functional: face-centred cubic Ag; body-centred cubic Ta. A rate is (kT/h) exp(−barrier/kT), with that prefactor assumed, for a guest that is already at the start. It ignores the hop back, and so is no rate of diffusion. Neighbours lie within 0.45 Å of the sum of the two covalent radii. Charges and volumes are Bader's, and are null where the program warned of unstable basins at or beside the guest, and for Be, whose charges proved erratic. Moments are Hirshfeld's, and in a host that is otherwise no magnet a small one on the cell alone may be an artefact. atoms_near lists those within 3.6 Å of the guest, by their x, y and z from it in Å. band is at the one k-point, and gives each image's distance of the guest from its start in Å, and its energy in eV. Of the other bands, an unfinished one was usually stopped as too high, so its top is no saddle, and one to no well ends under 0.05 eV below its top. band's_warnings are the program's own codes. estimated_change_at_a_relaxed_volume_eV comes from the pressures and the bulk modulus, and isn't included in any value.", "lab_check": "This sort of host hasn't been checked. In metallic glasses, changes between guests in the main method's mean activation over the host's own atom missed those in measured activation energies of diffusion by 105% of their size.", "known_errors": "Sites differ, and one guest's barriers in one host scatter by a median 60% of their mean. A missed path leaves a barrier too high. Twice as many bowed paths from another seed moved 48 barriers by a mean of 0.000 eV (0.0% of their mean size). Going from the one k-point to the mesh moved 1309 barriers of voids and vacancies by a mean of 0.05 eV (5% of their mean size), and a 3×3×3 mesh then moved 16 voids' barriers by a mean of 0.02 eV (1% of their mean size). VASP's r²SCAN, on the same structures, differed from 23 barriers by a mean of 0.005 eV (0.5% of their mean size). The test of a top's order left 13 voids' barriers unchanged, 12 of them in metallic glasses. Three more, in trial cells of nitrides, gave no comparison, as the repeat found a lower start. No larger cell was tried.", "the_host": {"cells": "3 periodic cells with no surface, chosen from four or five for a low energy and no strong Bragg peak, though so small a cell can be partly ordered or demixed. Learned potentials quenched them from the melt (NEP89, under 1 GPa, at about 500 and 600 K/ps; PET-MAD-S 1.6 at about 200 K/ps), with springs to keep hot anions from pairing. The learned PET-MAD-S 1.6 annealed each briefly and kept whichever of 430 or more local disturbances, swaps of unlike atoms among them, lowered it, and r²SCAN relaxed it to about zero stress. Such a glass can still settle further, and a deposited film can be more porous, less pure or crystalline.", "atoms_in_a_cell": {"Al": 16, "N": 52, "Ta": 44}, "in_r²SCAN_without_spin": {"density_g_cm3": 11.05, "one_cell's_rough_bulk_modulus_GPa": 220, "states_at_the_Fermi_level_per_eV_and_atom": 0.23}}, "over_the_hops": {"on_Ta_sites": {"substitution_energy_eV": {"count": 4, "mean": {"r²SCAN": 2.67, "PBEsol": 2.86, "RPBE": 2.49}, "r²SCAN's_range": [2.01, 3.71], "r²SCAN's_standard_error": 0.37, "methods'_agreement_beyond_0.05_eV": {"on_each_member's_sign": {"agree": 4, "disagree": 0}, "on_each_pair's_order": {"agree": 6, "disagree": 0}}}, "binding_to_the_vacancy_eV": {"count": 2, "mean": {"r²SCAN": -0.45, "PBEsol": -0.33, "RPBE": -0.43}, "r²SCAN's_range": [-1.21, 0.31], "r²SCAN's_standard_error": 0.76, "methods'_agreement_beyond_0.05_eV": {"on_each_member's_sign": {"agree": 2, "disagree": 0}, "on_each_pair's_order": {"agree": 1, "disagree": 0}}}, "barrier_eV": {"count": 3, "mean": {"r²SCAN": 0.43, "PBEsol": 0.43, "RPBE": 0.4}, "r²SCAN's_range": [0.19, 0.57], "r²SCAN's_standard_error": 0.12, "methods'_agreement_beyond_0.05_eV": {"on_each_member's_sign": {"agree": 3, "disagree": 0}, "on_each_pair's_order": {"agree": 2, "disagree": 0, "too_close_to_tell": 1}}}, "activation_over_the_host's_own_atom_eV": {"count": 2, "mean": {"r²SCAN": -0.76, "PBEsol": -1.08, "RPBE": -0.81}, "r²SCAN's_range": [-2.2, 0.69], "r²SCAN's_standard_error": 1.45, "methods'_agreement_beyond_0.05_eV": {"on_each_member's_sign": {"agree": 2, "disagree": 0}, "on_each_pair's_order": {"agree": 1, "disagree": 0}}}}}, "hops": [{"hop": 1, "cell": 1, "between_sites_of": "Ta", "no_binding": "Beside the vacancy the guest led to an arrangement that is lower for the host's own atom too, and that gain would count as binding.", "barrier_eV": {"r²SCAN": 0.57, "PBEsol": 0.68, "RPBE": 0.57}, "end_over_start_eV": {"r²SCAN": -0.47, "PBEsol": -0.3, "RPBE": -0.51}, "substitution_energy_eV": {"r²SCAN": 2.32, "PBEsol": 2.45, "RPBE": 2.22}, "barrier_of_the_host's_own_atom_eV": {"r²SCAN": 1.95, "PBEsol": 1.96, "RPBE": 1.94}, "vacancy's_formation_energy_with_no_guest_eV": {"r²SCAN": 3.14, "PBEsol": 3.39, "RPBE": 2.72}, "log10_of_the_hop's_rate_per_s": {"100 °C": {"r²SCAN": 5.2, "PBEsol": 3.7, "RPBE": 5.2, "spread": 1.5}, "400 °C": {"r²SCAN": 8.9, "PBEsol": 8.0, "RPBE": 8.9, "spread": 0.9}}, "in_r²SCAN": {"with_no_vacancy": {"distance_from_the_site_Å": 0.4, "neighbours": {"N": {"count": 2, "shortest_Å": 2.4, "mean_Å": 2.41}, "Ta": {"count": 11, "shortest_Å": 2.88, "mean_Å": 3.12}}, "charge_e": -0.2, "volume_Å³": 17.8, "moment_μB": 0.0}, "at_the_start": {"neighbours": {"N": {"count": 3, "shortest_Å": 2.39, "mean_Å": 2.43}, "Ta": {"count": 10, "shortest_Å": 2.78, "mean_Å": 3.13}}, "charge_e": -0.12, "volume_Å³": 18.5, "moment_μB": 0.0}, "at_the_top": {"neighbours": {"Al": {"count": 1, "shortest_Å": 2.54, "mean_Å": 2.54}, "N": {"count": 3, "shortest_Å": 2.37, "mean_Å": 2.43}, "Ta": {"count": 5, "shortest_Å": 2.67, "mean_Å": 3.07}}, "charge_e": -0.14, "volume_Å³": 20.6, "moment_μB": 0.0, "atoms_near": "N 1.53 -1.22 -1.34; N -1.52 -0.58 1.74; N -1.34 -1.91 -0.99; Al 1.53 0.50 -1.97; Ta -1.08 1.35 2.03; Ta 1.24 2.35 0.79; N 0.00 1.04 -2.92; Ta -1.90 -2.29 0.87; Ta 0.31 -2.71 -1.79; N 2.72 1.73 -1.15; N 2.26 -2.16 1.64; Ta -0.38 2.83 -2.15"}, "moving_most_across_the_top": "the guest", "at_the_end": {"neighbours": {"Al": {"count": 2, "shortest_Å": 2.87, "mean_Å": 2.9}, "Ta": {"count": 6, "shortest_Å": 2.87, "mean_Å": 2.94}}, "charge_e": -0.38, "volume_Å³": 20.0, "moment_μB": 0.0}, "jump_Å": 3.58, "neighbours_left_behind": 12, "other_atoms_that_moved_over_1_Å": [], "band": [[0.0, 0.0], [0.4, 0.15], [0.9, 0.44], [1.4, 0.57], [2.0, 0.42], [2.5, 0.02], [3.1, -0.3], [3.6, -0.48]], "moved_with_spin": false, "rise_in_the_cell's_pressure_from_start_to_top_GPa": 0.27, "estimated_change_at_a_relaxed_volume_eV": {"barrier": -0.01}}}, {"hop": 2, "cell": 1, "between_sites_of": "Ta", "no_barrier": "The guest hardly rests at its start, as its path rises by under 0.05 eV, on the band or in the single points.", "no_binding": "The pair falls from its start with hardly any barrier, so that is no resting place.", "substitution_energy_eV": {"r²SCAN": 2.65, "PBEsol": 2.86, "RPBE": 2.47}, "barrier_of_the_host's_own_atom_eV": {"r²SCAN": 0.77, "PBEsol": 0.67, "RPBE": 0.74}, "vacancy's_formation_energy_with_no_guest_eV": {"r²SCAN": 3.38, "PBEsol": 4.07, "RPBE": 2.87}, "in_r²SCAN": {"with_no_vacancy": {"distance_from_the_site_Å": 0.8, "neighbours": {"Al": {"count": 2, "shortest_Å": 2.59, "mean_Å": 2.84}, "N": {"count": 2, "shortest_Å": 2.14, "mean_Å": 2.14}, "Ta": {"count": 8, "shortest_Å": 2.7, "mean_Å": 3.2}}, "charge_e": 0.06, "volume_Å³": 17.0, "moment_μB": 0.0}, "at_the_start": {"neighbours": {"Al": {"count": 2, "shortest_Å": 2.74, "mean_Å": 2.78}, "N": {"count": 4, "shortest_Å": 2.23, "mean_Å": 2.37}, "Ta": {"count": 6, "shortest_Å": 2.9, "mean_Å": 3.15}}, "charge_e": 0.36, "volume_Å³": 16.8, "moment_μB": 0.0}}}, {"hop": 3, "cell": 2, "between_sites_of": "Ta", "barrier_eV": {"r²SCAN": 0.53, "PBEsol": 0.49, "RPBE": 0.46}, "end_over_start_eV": {"r²SCAN": 0.18, "PBEsol": 0.12, "RPBE": 0.23}, "substitution_energy_eV": {"r²SCAN": 2.01, "PBEsol": 2.38, "RPBE": 1.83}, "binding_to_the_vacancy_eV": {"r²SCAN": -1.21, "PBEsol": -1.09, "RPBE": -1.15}, "activation_over_the_host's_own_atom_eV": {"r²SCAN": 0.69, "PBEsol": 0.16, "RPBE": 0.48}, "barrier_of_the_host's_own_atom_eV": {"r²SCAN": 1.05, "PBEsol": 1.41, "RPBE": 1.13}, "vacancy's_formation_energy_with_no_guest_eV": {"r²SCAN": 2.57, "PBEsol": 2.83, "RPBE": 1.99}, "log10_of_the_hop's_rate_per_s": {"100 °C": {"r²SCAN": 5.8, "PBEsol": 6.3, "RPBE": 6.6, "spread": 0.8}, "400 °C": {"r²SCAN": 9.2, "PBEsol": 9.5, "RPBE": 9.7, "spread": 0.5}}, "in_r²SCAN": {"with_no_vacancy": {"distance_from_the_site_Å": 0.7, "neighbours": {"N": {"count": 3, "shortest_Å": 2.2, "mean_Å": 2.37}, "Ta": {"count": 6, "shortest_Å": 2.91, "mean_Å": 3.16}}, "charge_e": null, "moment_μB": 0.0}, "at_the_start": {"neighbours": {"Al": {"count": 1, "shortest_Å": 3.08, "mean_Å": 3.08}, "N": {"count": 3, "shortest_Å": 2.05, "mean_Å": 2.17}, "Ta": {"count": 4, "shortest_Å": 2.94, "mean_Å": 3.28}}, "charge_e": 0.5, "volume_Å³": 19.1, "moment_μB": 0.0, "atoms_near": "N 1.58 -1.10 0.71; N -1.66 0.98 -1.02; N -0.24 1.50 1.70; Ta -1.28 -0.07 -2.64; Al 0.82 -2.76 1.10; N 0.74 -0.23 -3.00; Al -3.18 0.28 -0.23; N 0.65 2.96 -1.23; Ta 0.70 3.07 0.96; Ta -1.24 0.68 2.99; N -1.21 -2.20 -2.32; Ta -1.41 2.97 -1.39; N -0.97 -3.36 0.75; Al -2.10 -2.81 -0.73"}, "at_the_top": {"neighbours": {"N": {"count": 3, "shortest_Å": 2.02, "mean_Å": 2.2}, "Ta": {"count": 5, "shortest_Å": 2.67, "mean_Å": 3.12}}, "charge_e": 0.49, "volume_Å³": 17.8, "moment_μB": 0.0, "atoms_near": "N -0.12 -2.01 0.09; N -1.98 0.69 0.90; N 0.63 1.86 1.21; Ta -1.11 2.41 0.33; N 1.20 0.65 -2.43; N 2.72 -0.57 0.63; Ta 1.66 -2.40 -0.38; Ta 2.78 0.49 -1.09; N -1.07 2.25 -1.87; Ta 0.98 -1.44 -3.00; Ta 2.54 1.11 2.11"}, "moving_most_across_the_top": "the guest", "at_the_end": {"neighbours": {"Al": {"count": 1, "shortest_Å": 2.86, "mean_Å": 2.86}, "N": {"count": 3, "shortest_Å": 2.17, "mean_Å": 2.32}, "Ta": {"count": 5, "shortest_Å": 3.04, "mean_Å": 3.28}}, "charge_e": 0.46, "volume_Å³": 19.0, "moment_μB": 0.0}, "jump_Å": 2.22, "neighbours_left_behind": 3, "other_atoms_that_moved_over_1_Å": [], "band": [[0.0, 0.0], [0.5, 0.09], [0.8, 0.1], [1.3, 0.17], [1.4, 0.18], [1.8, 0.4], [2.0, 0.53], [2.3, 0.29], [2.2, 0.26], [2.1, 0.16], [2.2, 0.16]], "moved_with_spin": false, "rise_in_the_cell's_pressure_from_start_to_top_GPa": 0.39, "estimated_change_at_a_relaxed_volume_eV": {"barrier": -0.01}}, "notes_on_the_results": {"doubts": ["At the end, a host atom lies over 1 Å from its place in the hop of the host's own atom."]}}, {"hop": 4, "cell": 3, "between_sites_of": "Ta", "doubts": ["Some of these results are doubtful; see the notes after them."], "barrier_eV": {"r²SCAN": 0.19, "PBEsol": 0.12, "RPBE": 0.16}, "substitution_energy_eV": {"r²SCAN": 3.71, "PBEsol": 3.73, "RPBE": 3.45}, "binding_to_the_vacancy_eV": {"r²SCAN": 0.31, "PBEsol": 0.43, "RPBE": 0.29}, "activation_over_the_host's_own_atom_eV": {"r²SCAN": -2.2, "PBEsol": -2.32, "RPBE": -2.09}, "barrier_of_the_host's_own_atom_eV": {"r²SCAN": 2.09, "PBEsol": 2.01, "RPBE": 1.96}, "vacancy's_formation_energy_with_no_guest_eV": {"r²SCAN": 1.34, "PBEsol": 1.52, "RPBE": 1.1}, "log10_of_the_hop's_rate_per_s": {"100 °C": {"r²SCAN": 10.3, "PBEsol": 11.2, "RPBE": 10.8, "spread": 0.9}, "400 °C": {"r²SCAN": 11.7, "PBEsol": 12.2, "RPBE": 12.0, "spread": 0.5}}, "in_r²SCAN": {"with_no_vacancy": {"distance_from_the_site_Å": 0.5, "neighbours": {"Al": {"count": 1, "shortest_Å": 3.04, "mean_Å": 3.04}, "N": {"count": 3, "shortest_Å": 2.21, "mean_Å": 2.32}, "Ta": {"count": 8, "shortest_Å": 2.67, "mean_Å": 3.0}}, "charge_e": -0.06, "volume_Å³": 16.7, "moment_μB": 0.0}, "at_the_start": {"neighbours": {"Al": {"count": 1, "shortest_Å": 3.05, "mean_Å": 3.05}, "N": {"count": 3, "shortest_Å": 2.2, "mean_Å": 2.37}, "Ta": {"count": 7, "shortest_Å": 2.74, "mean_Å": 3.0}}, "charge_e": -0.04, "volume_Å³": 17.8, "moment_μB": 0.0}, "at_the_top": {"neighbours": {"N": {"count": 3, "shortest_Å": 2.27, "mean_Å": 2.36}, "Ta": {"count": 7, "shortest_Å": 2.81, "mean_Å": 3.02}}, "charge_e": 0.06, "volume_Å³": 18.1, "moment_μB": 0.0, "atoms_near": "N -0.49 2.02 0.90; N -1.73 -1.39 0.66; N 1.10 0.42 -2.19; N 0.01 -2.01 -1.76; Ta 2.05 -0.69 1.80; Ta 1.24 1.74 1.92; Ta 2.02 -1.85 -0.96; Ta -2.36 1.71 0.35; Ta -0.82 -2.98 -0.22; Ta 2.81 0.87 -1.14; Al -1.10 -1.88 2.42; Ta -0.14 -0.79 -3.31; N 3.45 -0.48 0.31"}, "moving_most_across_the_top": "N, 2.5 Å from the guest", "jump_Å": 2.89, "neighbours_left_behind": 7, "other_atoms_that_moved_over_1_Å": [], "band": [[0.0, 0.0], [0.2, 0.21], [0.6, 0.14], [1.7, -0.18], [2.7, -0.52], [2.9, -0.29], [2.8, -0.64], [2.8, -1.09], [2.8, -1.02], [2.8, -0.22], [2.9, -0.44]], "band's_warnings": ["neb_end_point"], "moved_with_spin": false, "rise_in_the_cell's_pressure_from_start_to_top_GPa": 0.22, "estimated_change_at_a_relaxed_volume_eV": {"barrier": 0.01}}, "notes_on_the_results": {"doubts": ["Between its ends the band dips 0.7 eV below both, so the barrier isn't that of leaving the lowest state on the way."]}}], "run_times": ["r²SCAN relaxations and elastic bands in our DFT code, for a hop into a vacancy, 4 runs (111 atoms): 35 to 70 s each on one H200.", "searches for lower electronic states, and single points in r²SCAN, PBEsol and RPBE, in our DFT code, 7 runs (111 to 112 atoms): 40 to 117 s each on one H200.", "a search for paths on the learned potential PET-MAD-S 1.6, 4 runs (111 atoms): 394 to 922 s each on 4 vCPUs (AMD EPYC, Intel Xeon).", "r²SCAN relaxations and elastic bands in our DFT code, for a hop into a vacancy, 4 runs (111 atoms): 39 to 53 s each on one H100.", "searches for lower electronic states, and single points in r²SCAN, PBEsol and RPBE, in our DFT code, 8 runs (111 to 112 atoms): 41 to 119 s each on one H100.", "r²SCAN relaxations in our DFT code, of a guest on the host's site, 4 runs (112 atoms): 582 to 769 s each on 8 vCPUs (Intel Xeon).", "r²SCAN relaxation of an element's crystal in our DFT code, 2 runs (1 atoms): 8 to 11 s each on 8 vCPUs (AMD EPYC).", "PBEsol relaxation of an element's crystal in our DFT code, 2 runs (1 atoms): 6 to 8 s each on 8 vCPUs (AMD EPYC).", "RPBE relaxation of an element's crystal in our DFT code, 2 runs (1 atoms): 7 to 9 s each on 8 vCPUs (AMD EPYC)."]}